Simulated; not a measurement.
{"material": "In₀.₂₅Al₀.₇₅N/Al₀.₁₈₇₅Ga₀.₈₁₂₅N on GaN(0001)", "family": "junctions of wurtzite nitrides and oxides", "design": {"substrate": "GaN", "face": "0001", "first": "In0.25Al0.75N", "second": "Al0.1875Ga0.8125N"}, "junction": "In₀.₂₅Al₀.₇₅N/Al₀.₁₈₇₅Ga₀.₈₁₂₅N on GaN(0001)", "substrate": "GaN", "face": "0001", "method": "VASP 6.6.1, with our DFT code for larger cells. Each layer is strained to the substrate's lattice and relaxed in r²SCAN+rVV10. Its band edges are HSE06's, plus the shift that spin–orbit coupling gives the valence edge in r²SCAN. A superlattice of the two, relaxed in r²SCAN, lines them up. An alloy's conduction edge is the centre of its lowest unfolded valley. For the first layer, our DFT code then relaxed the small cell and several random ones of 256 atoms in r²SCAN+rVV10, under the same strain, and calculated their levels in HSE06. The random cells' mean edges take the place of the small cell's. They are lined up with that cell by the mean potential at their atoms. The two programs' energies are matched at the small cell's highest filled and lowest empty levels, and our DFT code's unfolded weights are scaled to match VASP's in the small cell. The superlattice, the spin–orbit shift and the structures that are shown are the small cell's.", "check_against_measurements": {"summary": "Against ten measured wurtzite junctions, all with GaN or ZnO as one side, changes in the barrier for holes were worse than predicting none. That comes from ScAlN on GaN, which missed a second-hand value (Jin et al., 2020, as quoted by Lonergan et al., 2026) by 0.79 eV. Our DFT code gives the same barrier within 0.01, and the cause is unchecked. Scandium was left out of these rules after that was seen. The other nine missed by 0.07 on average, where their measured barriers average only 0.11 and none is over 0.25, so they miss the bar too. Of four barriers for electrons, two came out at about half the measured value, and one at over twice it. Larger barriers are unchecked, and the gaps weren't scored.", "properties": {"barrier for electrons": {"bar": "missed, with only four measured junctions against the six needed, which were 0.18 eV off on barriers that average 0.33", "least_change_taken_as_resolved": "0.35 eV"}, "barrier for holes": {"bar": "missed, with an error in a change of 0.25 eV, or 0.09 without one junction with scandium, where predicting no change has 0.17 and the bar is half of that", "least_change_taken_as_resolved": "0.35 eV"}}, "failed": {"barrier for holes, counting one junction with scandium, which was then left out of the family": "an error in a change of 0.25 eV, against a bar of 0.09 and 0.17 for predicting no change"}}, "limits": "The atoms are at rest and the interfaces abrupt. Each layer is taken as coherent and uniform, whether or not it could be grown so. This method's gaps are mostly too small, by up to about 0.3 eV in cubic III–V compounds, 0.5 in cubic II–VI ones and 0.9 in ZnO, so it can close a narrow gap that is really open. On this polar face the layers' polarisation gives them fields. The barriers are the steps at the interfaces, without those. In the first layer, the small cell lines indium up in a chain, which tends to lift and split its top valence levels. That is why the edges are from larger cells. The splitting and the structures that are shown, the superlattice's too, have the chain, and aren't the random alloy's. The random cells' standard errors are only from the scatter between them, and their edges aren't known to have converged with their size. In the first layer, the highest level of some random cells is a tail state with little of Γ's weight, and their band itself lies lower. The alloy of the second layer has only its small cell. An alloy's small cell can split its top valence bands without any strain, which lifts its valence edge. The small cell also mixes the valleys, so the conduction edge can lie 0.3 eV or more above the cell's lowest level, and is then uncertain by about 0.1. The line-up is the mean over two cuts of the alloy's cell, of which the first is shown. The check against measurements was made without the larger cells, so it doesn't test that step.", "definition": "A barrier is the step in energy that a carrier meets in passing from the first layer into the second, as the mean of the superlattice's two interfaces. For electrons it is the second layer's conduction edge less the first's, and for holes the first layer's valence edge less the second's.", "barriers_eV": {"HSE06": {"electrons": 0.178, "holes": -0.16}, "HSE06 with spin–orbit coupling": {"electrons": 0.178, "holes": -0.165}}, "alignment_as_calculated": "of type II, with electrons in the first layer and holes in the second, whose edges lie 3.39 eV apart, though its smaller barrier is near enough to zero for the method's error to change the type", "fields_along_0001_in_the_superlattices_layers_MV_per_cm": [0.2, 0.1], "first_layer": {"material": "In0.25Al0.75N", "cell": "one special quasirandom structure of 32 atoms, and 12 random cells of 256 for its edges", "unstrained_a_by_Vegards_law_A": 3.212, "mean_strain_in_plane_percent": -0.93, "strain_along_growth_axis_percent": 0.93, "mean_tensile_stress_in_plane_GPa": -3.3, "mean_bond_lengths_A": {"Al–N": 1.905, "In–N": 2.1}, "band_gap_eV": {"HSE06": 3.557, "HSE06 with spin–orbit coupling": 3.56}, "standard_errors_of_the_random_cells_mean_eV": {"valence_edge": 0.025, "conduction_edge": 0.009, "gap": 0.03}, "small_cells_HSE06_valleys_above_its_own_conduction_edge_eV": {"Γ": [0.0], "U": [1.8, 1.79, 1.79], "K": [2.21], "M": [2.65, 2.62, 2.6]}, "small_cells_r2SCAN_splitting_of_top_two_valence_bands_by_strain_and_its_low_symmetry_eV": 0.212, "small_cells_own_highest_level_above_the_valence_edge_eV": 0.071, "structure_before_relaxing": {"cell_A": [[6.364, 0.0, 0.0], [-3.182, 5.511, 0.0], [0.0, 0.0, 10.37]], "symbols": ["In", "N", "Al", "N", "Al", "N", "Al", "N", "Al", "N", "In", "N", "Al", "N", "Al", "N", "Al", "N", "Al", "N", "In", "N", "Al", "N", "Al", "N", "Al", "N", "In", "N", "Al", "N"], "positions_A": [[0.0, 1.837, 1.296], [0.0, 1.837, 3.241], [1.591, 0.919, 3.889], [1.591, 0.919, 0.648], [0.0, 1.837, 6.481], [0.0, 1.837, 8.426], [1.591, 0.919, 9.074], [1.591, 0.919, 5.833], [-1.591, 4.593, 1.296], [-1.591, 4.593, 3.241], [0.0, 3.674, 3.889], [0.0, 3.674, 0.648], [-1.591, 4.593, 6.481], [-1.591, 4.593, 8.426], [0.0, 3.674, 9.074], [0.0, 3.674, 5.833], [3.182, 1.837, 1.296], [3.182, 1.837, 3.241], [4.773, 0.919, 3.889], [4.773, 0.919, 0.648], [3.182, 1.837, 6.481], [3.182, 1.837, 8.426], [4.773, 0.919, 9.074], [4.773, 0.919, 5.833], [1.591, 4.593, 1.296], [1.591, 4.593, 3.241], [3.182, 3.674, 3.889], [3.182, 3.674, 0.648], [1.591, 4.593, 6.481], [1.591, 4.593, 8.426], [3.182, 3.674, 9.074], [3.182, 3.674, 5.833]]}, "structure_after_relaxing": {"cell_A": [[6.364, 0.0, 0.0], [-3.182, 5.511, 0.0], [0.0, 0.0, 10.408]], "symbols": ["In", "N", "Al", "N", "Al", "N", "Al", "N", "Al", "N", "In", "N", "Al", "N", "Al", "N", "Al", "N", "Al", "N", "In", "N", "Al", "N", "Al", "N", "Al", "N", "In", "N", "Al", "N"], "positions_A": [[0.014, 1.835, 1.274], [0.015, 1.711, 3.361], [1.579, 0.891, 3.894], [1.717, 0.845, 0.571], [-0.004, 1.798, 6.531], [-0.014, 1.81, 8.501], [1.592, 0.897, 9.108], [1.482, 0.834, 5.826], [-1.594, 4.614, 1.245], [-1.696, 4.683, 3.125], [-0.018, 3.708, 3.943], [-0.018, 3.819, 0.591], [-1.616, 4.593, 6.532], [-1.632, 4.587, 8.469], [-0.03, 3.68, 9.098], [-0.114, 3.601, 6.071], [3.171, 1.817, 1.283], [3.17, 1.826, 3.239], [4.784, 0.911, 3.844], [4.645, 0.863, 0.628], [3.193, 1.857, 6.5], [3.18, 1.849, 8.637], [4.755, 0.915, 9.172], [4.905, 0.982, 5.718], [1.582, 4.607, 1.238], [1.694, 4.664, 3.147], [3.198, 3.702, 3.767], [3.186, 3.665, 0.696], [1.656, 4.598, 6.568], [1.603, 4.586, 8.69], [3.189, 3.671, 9.203], [3.339, 3.761, 5.649]]}}, "second_layer": {"material": "Al0.1875Ga0.8125N", "cell": "one special quasirandom structure of 32 atoms", "unstrained_a_by_Vegards_law_A": 3.167, "mean_strain_in_plane_percent": 0.47, "strain_along_growth_axis_percent": -0.15, "mean_tensile_stress_in_plane_GPa": 2.3, "mean_bond_lengths_A": {"Al–N": 1.901, "Ga–N": 1.951}, "band_gap_eV": {"HSE06": 3.575, "HSE06 with spin–orbit coupling": 3.572}, "HSE06_valleys_above_conduction_edge_eV": {"Γ": [0.0], "U": [1.95, 1.97, 1.95], "K": [2.77], "M": [2.78, 2.81, 2.78]}, "r2SCAN_splitting_of_top_two_valence_bands_by_strain_and_the_cells_low_symmetry_eV": 0.005, "structure_before_relaxing": {"cell_A": [[6.364, 0.0, 0.0], [-3.182, 5.511, 0.0], [0.0, 0.0, 10.255]], "symbols": ["Al", "N", "Ga", "N", "Ga", "N", "Ga", "N", "Ga", "N", "Ga", "N", "Ga", "N", "Ga", "N", "Al", "N", "Ga", "N", "Ga", "N", "Ga", "N", "Ga", "N", "Al", "N", "Ga", "N", "Ga", "N"], "positions_A": [[0.0, 1.837, 1.282], [0.0, 1.837, 3.205], [1.591, 0.919, 3.846], [1.591, 0.919, 0.641], [0.0, 1.837, 6.409], [0.0, 1.837, 8.332], [1.591, 0.919, 8.973], [1.591, 0.919, 5.768], [-1.591, 4.593, 1.282], [-1.591, 4.593, 3.205], [0.0, 3.674, 3.846], [0.0, 3.674, 0.641], [-1.591, 4.593, 6.409], [-1.591, 4.593, 8.332], [0.0, 3.674, 8.973], [0.0, 3.674, 5.768], [3.182, 1.837, 1.282], [3.182, 1.837, 3.205], [4.773, 0.919, 3.846], [4.773, 0.919, 0.641], [3.182, 1.837, 6.409], [3.182, 1.837, 8.332], [4.773, 0.919, 8.973], [4.773, 0.919, 5.768], [1.591, 4.593, 1.282], [1.591, 4.593, 3.205], [3.182, 3.674, 3.846], [3.182, 3.674, 0.641], [1.591, 4.593, 6.409], [1.591, 4.593, 8.332], [3.182, 3.674, 8.973], [3.182, 3.674, 5.768]]}, "structure_after_relaxing": {"cell_A": [[6.364, 0.0, 0.0], [-3.182, 5.511, 0.0], [0.0, 0.0, 10.269]], "symbols": ["Al", "N", "Ga", "N", "Ga", "N", "Ga", "N", "Ga", "N", "Ga", "N", "Ga", "N", "Ga", "N", "Al", "N", "Ga", "N", "Ga", "N", "Ga", "N", "Ga", "N", "Al", "N", "Ga", "N", "Ga", "N"], "positions_A": [[-0.0, 1.835, 1.272], [-0.0, 1.837, 3.161], [1.592, 0.925, 3.822], [1.594, 0.958, 0.695], [0.0, 1.835, 6.41], [-0.0, 1.834, 8.36], [1.593, 0.921, 8.998], [1.591, 0.921, 5.773], [-1.593, 4.591, 1.283], [-1.626, 4.573, 3.236], [-0.0, 3.668, 3.833], [0.0, 3.636, 0.672], [-1.598, 4.591, 6.399], [-1.593, 4.596, 8.357], [-0.0, 3.674, 8.986], [0.0, 3.672, 5.783], [3.182, 1.838, 1.283], [3.182, 1.879, 3.182], [4.772, 0.925, 3.822], [4.77, 0.958, 0.695], [3.182, 1.842, 6.401], [3.182, 1.837, 8.351], [4.771, 0.921, 8.998], [4.773, 0.921, 5.773], [1.593, 4.591, 1.283], [1.626, 4.573, 3.236], [3.182, 3.668, 3.828], [3.182, 3.633, 0.667], [1.598, 4.591, 6.399], [1.593, 4.596, 8.357], [3.182, 3.672, 8.988], [3.182, 3.671, 5.726]]}}, "superlattice_before_relaxing": {"cell_A": [[6.364, 0.0, 0.0], [-3.182, 5.511, 0.0], [0.0, 0.0, 31.015]], "symbols": ["In", "N", "Al", "N", "Al", "N", "Al", "N", "Al", "N", "In", "N", "Al", "N", "Al", "N", "Al", "N", "Al", "N", "In", "N", "Al", "N", "Al", "N", "Al", "N", "In", "N", "Al", "N", "In", "N", "Al", "N", "Al", "N", "In", "N", "Al", "N", "Al", "N", "Al", "N", "Al", "N", "Al", "N", "Ga", "N", "Ga", "N", "Ga", "N", "Ga", "N", "Ga", "N", "Ga", "N", "Ga", "N", "Al", "N", "Ga", "N", "Ga", "N", "Ga", "N", "Ga", "N", "Al", "N", "Ga", "N", "Ga", "N", "Al", "N", "Ga", "N", "Ga", "N", "Ga", "N", "Al", "N", "Ga", "N", "Ga", "N", "Al", "N"], "positions_A": [[0.014, 1.835, 1.274], [0.015, 1.711, 3.361], [1.579, 0.891, 3.894], [1.717, 0.845, 0.571], [-0.004, 1.798, 6.531], [-0.014, 1.81, 8.501], [1.592, 0.897, 9.108], [1.482, 0.834, 5.826], [-1.594, 4.614, 1.245], [-1.696, 4.683, 3.125], [-0.018, 3.708, 3.943], [-0.018, 3.819, 0.591], [-1.616, 4.593, 6.532], [-1.632, 4.587, 8.469], [-0.03, 3.68, 9.098], [-0.114, 3.601, 6.071], [3.171, 1.817, 1.283], [3.17, 1.826, 3.239], [4.784, 0.911, 3.844], [4.645, 0.863, 0.628], [3.193, 1.857, 6.5], [3.18, 1.849, 8.637], [4.755, 0.915, 9.172], [4.905, 0.982, 5.718], [1.582, 4.607, 1.238], [1.694, 4.664, 3.147], [3.198, 3.702, 3.767], [3.186, 3.665, 0.696], [1.656, 4.598, 6.568], [1.603, 4.586, 8.69], [3.189, 3.671, 9.203], [3.339, 3.761, 5.649], [0.014, 1.835, 11.682], [0.015, 1.711, 13.769], [1.579, 0.891, 14.302], [1.717, 0.845, 10.98], [-1.594, 4.614, 11.653], [-1.696, 4.683, 13.533], [-0.018, 3.708, 14.351], [-0.018, 3.819, 10.999], [3.171, 1.817, 11.691], [3.17, 1.826, 13.647], [4.784, 0.911, 14.252], [4.645, 0.863, 11.036], [1.582, 4.607, 11.646], [1.694, 4.664, 13.555], [3.198, 3.702, 14.175], [3.186, 3.665, 11.104], [-0.0, 1.835, 16.884], [-0.0, 1.837, 18.773], [1.592, 0.925, 19.434], [1.594, 0.958, 16.307], [0.0, 1.835, 22.023], [-0.0, 1.834, 23.972], [1.593, 0.921, 24.61], [1.591, 0.921, 21.385], [-1.593, 4.591, 16.895], [-1.626, 4.573, 18.848], [-0.0, 3.668, 19.445], [0.0, 3.636, 16.284], [-1.598, 4.591, 22.011], [-1.593, 4.596, 23.969], [-0.0, 3.674, 24.598], [-0.0, 3.672, 21.395], [3.182, 1.838, 16.895], [3.182, 1.879, 18.794], [4.772, 0.925, 19.434], [4.77, 0.958, 16.307], [3.182, 1.842, 22.013], [3.182, 1.837, 23.963], [4.771, 0.921, 24.61], [4.773, 0.921, 21.385], [1.593, 4.591, 16.895], [1.626, 4.573, 18.848], [3.182, 3.668, 19.44], [3.182, 3.633, 16.279], [1.598, 4.591, 22.011], [1.593, 4.596, 23.969], [3.182, 3.672, 24.6], [3.182, 3.671, 21.338], [-0.0, 1.835, 27.152], [-0.0, 1.837, 29.042], [1.592, 0.925, 29.702], [1.594, 0.958, 26.575], [-1.593, 4.591, 27.164], [-1.626, 4.573, 29.117], [-0.0, 3.668, 29.714], [0.0, 3.636, 26.553], [3.182, 1.838, 27.164], [3.182, 1.879, 29.062], [4.772, 0.925, 29.702], [4.77, 0.958, 26.575], [1.593, 4.591, 27.164], [1.626, 4.573, 29.117], [3.182, 3.668, 29.709], [3.182, 3.633, 26.548]]}, "superlattice_after_relaxing": {"cell_A": [[6.364, 0.0, 0.0], [-3.182, 5.511, 0.0], [0.0, 0.0, 31.015]], "symbols": ["In", "N", "Al", "N", "Al", "N", "Al", "N", "Al", "N", "In", "N", "Al", "N", "Al", "N", "Al", "N", "Al", "N", "In", "N", "Al", "N", "Al", "N", "Al", "N", "In", "N", "Al", "N", "In", "N", "Al", "N", "Al", "N", "In", "N", "Al", "N", "Al", "N", "Al", "N", "Al", "N", "Al", "N", "Ga", "N", "Ga", "N", "Ga", "N", "Ga", "N", "Ga", "N", "Ga", "N", "Ga", "N", "Al", "N", "Ga", "N", "Ga", "N", "Ga", "N", "Ga", "N", "Al", "N", "Ga", "N", "Ga", "N", "Al", "N", "Ga", "N", "Ga", "N", "Ga", "N", "Al", "N", "Ga", "N", "Ga", "N", "Al", "N"], "positions_A": [[0.019, 1.841, 1.27], [0.025, 1.724, 3.366], [1.589, 0.903, 3.894], [1.742, 0.871, 0.607], [0.003, 1.807, 6.537], [-0.014, 1.813, 8.514], [1.588, 0.898, 9.127], [1.488, 0.84, 5.832], [-1.588, 4.628, 1.237], [-1.692, 4.694, 3.125], [-0.007, 3.723, 3.938], [0.013, 3.84, 0.654], [-1.609, 4.599, 6.543], [-1.631, 4.588, 8.484], [-0.032, 3.679, 9.12], [-0.108, 3.608, 6.072], [3.189, 1.843, 1.289], [3.186, 1.844, 3.247], [4.798, 0.927, 3.856], [4.648, 0.87, 0.627], [3.197, 1.862, 6.513], [3.177, 1.849, 8.653], [4.754, 0.917, 9.183], [4.91, 0.989, 5.731], [1.611, 4.623, 1.254], [1.716, 4.681, 3.16], [3.211, 3.715, 3.785], [3.191, 3.677, 0.649], [1.658, 4.604, 6.581], [1.599, 4.586, 8.707], [3.188, 3.672, 9.215], [3.345, 3.767, 5.668], [-0.001, 1.822, 11.719], [-0.01, 1.692, 13.821], [1.59, 0.901, 14.312], [1.706, 0.841, 11.005], [-1.609, 4.608, 11.683], [-1.725, 4.676, 13.577], [-0.01, 3.715, 14.321], [-0.027, 3.811, 11.031], [3.168, 1.816, 11.696], [3.166, 1.825, 13.645], [4.749, 0.898, 14.299], [4.639, 0.861, 11.044], [1.582, 4.607, 11.655], [1.701, 4.67, 13.561], [3.168, 3.681, 14.221], [3.181, 3.663, 11.114], [-0.01, 1.793, 16.85], [-0.008, 1.801, 18.746], [1.588, 0.913, 19.414], [1.597, 0.931, 16.226], [-0.005, 1.828, 22.006], [-0.001, 1.832, 23.961], [1.59, 0.919, 24.605], [1.588, 0.913, 21.369], [-1.628, 4.582, 16.891], [-1.647, 4.561, 18.839], [-0.007, 3.646, 19.396], [-0.008, 3.626, 16.427], [-1.598, 4.581, 21.991], [-1.591, 4.593, 23.956], [-0.0, 3.671, 24.596], [-0.005, 3.66, 21.362], [3.174, 1.829, 16.83], [3.175, 1.872, 18.746], [4.762, 0.914, 19.416], [4.749, 0.93, 16.219], [3.177, 1.83, 22.008], [3.181, 1.832, 23.96], [4.773, 0.918, 24.605], [4.766, 0.913, 21.37], [1.612, 4.583, 16.89], [1.633, 4.562, 18.839], [3.175, 3.65, 19.435], [3.173, 3.622, 16.149], [1.588, 4.581, 21.992], [1.59, 4.593, 23.956], [3.181, 3.672, 24.585], [3.177, 3.657, 21.331], [0.003, 1.841, 27.168], [0.004, 1.852, 29.076], [1.623, 0.931, 29.688], [1.593, 0.963, 26.577], [-1.595, 4.592, 27.161], [-1.629, 4.578, 29.113], [0.008, 3.706, 29.718], [0.003, 3.638, 26.556], [3.186, 1.849, 27.15], [3.19, 1.903, 29.042], [4.753, 0.93, 29.7], [4.777, 0.962, 26.576], [1.602, 4.593, 27.161], [1.642, 4.58, 29.114], [3.188, 3.674, 29.734], [3.185, 3.638, 26.532]]}, "run_times": ["r²SCAN+rVV10 relaxation of the 32-atom cell in our DFT code (32 atoms): 13 s on 16 vCPUs (AMD EPYC).", "HSE06 levels of the 32-atom cell in our DFT code (32 atoms): 23 s on 16 vCPUs (AMD EPYC).", "r²SCAN+rVV10 relaxation of a random cell of 256 atoms in our DFT code, 12 runs (256 atoms): 140 to 280 s each on 32 vCPUs (AMD EPYC, Intel Xeon).", "HSE06 levels of a random cell of 256 atoms in our DFT code, 12 runs (256 atoms): 11 to 18 s each on one H200."]}